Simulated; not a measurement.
{"what": "Modifying a surface, as before an etch: added O, on bare HfN(100)", "coverage": "4 O atoms in the cell, which is 4.9 per nm², or 1/2 for each (1×1) cell of the unreconstructed face", "series": "The coverage changes, through 1, 2, 4, 6, 8, 12, 16 and 24 in the cell.", "method": "Plane-wave PAW DFT in our DFT code, with a smooth cutoff centred on 570 eV, a shifted 4×4 mesh, a dipole correction, and Gaussian smearing of 0.2 eV, extrapolated to zero. Slabs and gases were relaxed in r²SCAN+rVV10. RPBE and rev-vdW-DF2 are single points on the r²SCAN+rVV10 structures and lattice, and of those only rev-vdW-DF2 has dispersion. The cell keeps the untreated lattice, so a modified layer can be strained. Energies have no zero-point, thermal or spin–orbit terms, and none is a barrier. Each slab's energy had a search for lower electronic states, spin-polarised ones included. Each gas is the lowest of a few shapes, in each functional's own lowest spin, which needn't be the measured ground state.", "starting_surface": "Hf₃₂N₃₂, over 81.5 Å². The slab was cut from the bulk crystal, with 4 atomic layers. The lowest 2 are held at the bulk's places.", "search": "Basin hopping with short anneals, on the learned potentials PET-MAD-XS and PET-MAD-S (1.6), which have no spin, tried 7,536 structures, with the added atoms on the surface, in its bonds and beneath it. From the lowest, 200 more were tried on another learned potential. The lowest structures on like materials and with other added elements were also tried here, first on a learned potential. The surface's own atoms could move, but none was added or lost. A structure didn't count if a molecule had come off, if two like added atoms had bonded, if one lay among the held atoms, or if it stood over 6 Å above the starting top. DFT calculated 8 of them and relaxed 1, with PET-MAD-S choosing the optimiser's steps. DFT ranked them without spin, apart from the few that had a search for lower states, and then tried 7 of the others again with spin. The lowest in this cell needn't be the real surface's form, nor one that it can reach.", "known_errors": "This surface's values haven't been checked against measurements. On elemental metals, r²SCAN+rVV10 overbound 14 measured adatoms by a mean 12% of their bonds (0.41 eV), and RPBE erred by 5%. Against nine measured enthalpies of reactions among main-group gases, the bare electronic energies were off by a mean 2% (0.16 eV) in r²SCAN+rVV10, 8% in RPBE, 5% in rev-vdW-DF2 and 2% in HSE06. Against four of tungsten's fluorides, which also lack spin–orbit coupling, r²SCAN+rVV10 overbound by a mean 7% (0.9 eV). Removal energies haven't been checked against measurements, and aren't etch rates. They can jump by several eV between coverages, with how well the hole heals. Of about 1,600 whose remaining atoms another calculation also reached, a fifth were over 10% lower with the rest in its lowest known form. RPBE's removal energies can be far below the others'. In one test each on Si, TiN and HfO₂, relaxing the slabs in RPBE at its own volume raised them by 1, 5 and 19% (up to 0.65 eV), which closed under a fifth of that difference. A second search, twice as hard and from another seed, ended over 0.05 eV a cell above or below the first in 3 of 78 plain overlayers, and in 33 of 76 rebuilt layers. Those 33 differed by a median 3% of the mean reaction energy (0.04 eV), and four by over 10%. On the same structures and one k-point, VASP differed from our DFT code by a mean 0.7% in both 173 reaction energies (0.01 eV) and 100 removal energies (0.03 eV). Lower structures can still have been missed. A rebuilt layer's shift of levels depends on the structure that its search ended in, which all the methods share. In 76 such layers a second search moved it by a mean 22% (0.24 eV) in r²SCAN+rVV10, and by up to 2 eV, with a change of sign. It moved 78 plain overlayers' shifts by a mean 4%, and seven of those by 0.05 to 0.5 eV.", "lowest_structure_in_r²SCAN+rVV10": "Back bonds broken in the cell: 12. Added atoms that lie beneath a neighbour: 0. Atoms other than H, N, O, S and halogens that lie over 1.2 Å from the starting places that they best match: 4 Hf (up to 1.9 Å).", "reaction_energies_eV (negative is downhill)": [{"reaction": "1/2 O₂(g) → O(surface)", "mean_from_the_starting_surface": {"r²SCAN+rVV10": -4.93, "RPBE": -4.28, "rev-vdW-DF2": -4.47}, "methods_on_its_sign": "they agree", "mean_from_2_to_4_in_the_cell": {"r²SCAN+rVV10": -5.71, "RPBE": -5.02, "rev-vdW-DF2": -5.16}}, {"reaction": "O(g) → O(surface)", "mean_from_the_starting_surface": {"r²SCAN+rVV10": -7.76, "RPBE": -7.18, "rev-vdW-DF2": -7.55}, "methods_on_its_sign": "they agree"}, {"reaction": "H₂O(g) → O(surface) + H₂(g)", "mean_from_the_starting_surface": {"r²SCAN+rVV10": -2.44, "RPBE": -1.92, "rev-vdW-DF2": -2.05}, "methods_on_its_sign": "they agree"}], "taking_off_an_atom": {"about": "The energy to take one atom of the surface into the gas, alone or with ligands from within 5 Å. PET-MAD-S ranked up to 12 unlike atoms that have enough within that reach, mostly with only their own and the nearest others, and DFT relaxed what the easiest of those left behind. That had no further search, so each value is an upper bound on its reaction's energy in this cell. A lone atom was taken from a modified site. Bonds and moves are net changes, since a like atom can drop into the hole. Only these products were tried.", "from_this_surface": [{"leaves_as": "Hf(g)", "its_unpaired_electrons_in_r²SCAN+rVV10": 2, "energy_eV": {"r²SCAN+rVV10": 10.55, "RPBE": 8.97, "rev-vdW-DF2": 10.32}, "methods_on_the_sign": "they agree", "bonds_cut": {"Hf–N": 2, "Hf–O": 2}, "net_bonds_gained_by_the_rest": {"Hf–O": 2}, "atoms_tried": 1, "largest_move_of_the_rest_Å": 1.7, "doubts": ["Some of these results are doubtful; see the notes after them."], "with_the_rest_in_its_lowest_known_form": {"about": "Another calculation reached a lower structure of the remaining atoms, by taking HfO₂ off the surface with added O (6 in the cell). Getting there from this one may take several hops, which weren't calculated.", "energy_eV": {"r²SCAN+rVV10": 9.41, "RPBE": 7.97, "rev-vdW-DF2": 9.36}, "doubts": ["Some of these results are doubtful; see the notes after them."], "notes_on_the_results": {"doubts": ["It's magnetic in r²SCAN+rVV10 (1.3 μB over all atoms) but hardly or not at all in RPBE, so that may be r²SCAN's known excess of magnetism."]}}, "notes_on_the_results": {"doubts": ["It's magnetic in r²SCAN+rVV10 (1.3 μB over all atoms) but hardly or not at all in RPBE, so that may be r²SCAN's known excess of magnetism."]}}, {"leaves_as": "HfO₂(g)", "its_unpaired_electrons_in_r²SCAN+rVV10": 0, "energy_eV": {"r²SCAN+rVV10": 12.15, "RPBE": 10.11, "rev-vdW-DF2": 11.45}, "methods_on_the_sign": "they agree", "bonds_cut": {"Hf–N": 2, "Hf–O": 2}, "its_ligands": "It had 2 of its 2 ligands already.", "atoms_tried": 2, "largest_move_of_the_rest_Å": 0.19, "with_the_rest_in_its_lowest_known_form": {"about": "Another calculation reached a lower structure of the remaining atoms, by taking Hf off the surface with added O (2 in the cell). Getting there from this one may take several hops, which weren't calculated.", "energy_eV": {"r²SCAN+rVV10": 10.91, "RPBE": 8.57, "rev-vdW-DF2": 9.79}}}, {"leaves_as": "NO(g)", "its_unpaired_electrons_in_r²SCAN+rVV10": 1, "energy_eV": {"r²SCAN+rVV10": 11.43, "RPBE": 9.68, "rev-vdW-DF2": 10.74}, "methods_on_the_sign": "they agree", "bonds_cut": {"Hf–N": 4, "Hf–O": 2}, "its_ligands": "It had none of its 1 ligand, and took 1 from other atoms.", "atoms_tried": 1, "largest_move_of_the_rest_Å": 0.26, "doubts": ["Some of these results are doubtful; see the notes after them."], "notes_on_the_results": {"doubts": ["It's magnetic in r²SCAN+rVV10 (0.8 μB over all atoms) but hardly or not at all in RPBE, so that may be r²SCAN's known excess of magnetism."]}}], "from_the_starting_surface": [{"leaves_as": "Hf(g)", "its_unpaired_electrons_in_r²SCAN+rVV10": 2, "energy_eV": {"r²SCAN+rVV10": 8.68, "RPBE": 7.59, "rev-vdW-DF2": 8.72}, "methods_on_the_sign": "they agree", "bonds_cut": {"Hf–N": 5}, "atoms_tried": 1, "largest_move_of_the_rest_Å": 0.16}]}, "the_modified_layer": {"about": "All in r²SCAN+rVV10, as means over each group. For the surface's own atoms, two numbers are the values before and after the modification. Bonds are judged by distance. A back bond joins two of the starting surface's atoms, other than H and terminal groups, and counts as broken once it's 25% longer or another atom has gone into it. ICOHP (more negative for a stronger covalent bond, and not a bond energy) and the bond order ICOBI come from our DFT code's own, still provisional projection, and compare only between bonds of the same elements. Bader's charges are left out where their basins are in doubt. Löwdin's depend on the projection, and show only trends.", "added_atoms": [{"atoms": "4 O, bonded to 2 Hf", "height_over_those_Å": 1.1, "Bader_charge_e": -1.27, "Löwdin_charge_e": -0.63, "O–Hf": {"length_Å": 1.938, "ICOHP_eV": -7.38, "ICOBI": 0.97}}], "lowest_and_highest_added_atom_over_the_starting_top_Å": [2.06, 2.06], "mean_distance_to_the_nearest_like_added_atom_Å": {"O": 3.19}, "the_surface's_atoms": [{"atoms": "4 Hf, bonded to 2 O of the added atoms", "rise_Å": 1.12, "Bader_charge_e": [2.04, 2.44], "change_of_Löwdin_charge_e": 0.41, "back_bonds_an_atom": {"before": 5.0, "kept": 2.0, "broken": 3.0}, "kept_back_bonds": {"to": "N", "length_Å": [2.263, 2.042], "ICOHP_eV": [-3.99, -6.32], "ICOBI": [0.564, 0.888]}}], "broken_back_bonds_in_the_cell": 12}, "levels_eV": {"work_function_before_and_after": {"r²SCAN+rVV10": [2.45, 3.53], "RPBE": [2.22, 3.36], "rev-vdW-DF2": [2.84, 3.88]}, "its_change": {"r²SCAN+rVV10": 1.07, "RPBE": 1.15, "rev-vdW-DF2": 1.04}}, "other_structures": {"others_that_r²SCAN+rVV10_relaxed_to_within_0.01_to_0.2_eV_a_cell": 0}, "structure": {"about": "Relaxed in r²SCAN+rVV10, in Cartesian Å, and without its 32 deepest atoms.", "cell": [[9.03, 0.0, 0.0], [0.0, 9.03, 0.0], [0.0, 0.0, 26.0]], "added": ["O 4.51 4.51 10.90", "O 6.77 2.26 10.90", "O 2.26 6.77 10.90", "O 0.00 0.00 10.90"], "others": ["Hf 3.39 5.64 9.80", "Hf 5.64 3.39 9.80", "Hf 1.13 7.90 9.80", "Hf 7.90 1.13 9.80", "N 4.62 6.88 8.74", "N 6.88 4.62 8.74", "N 8.92 6.67 8.74", "N 2.36 0.11 8.74", "N 6.67 8.92 8.74", "N 2.15 4.41 8.74", "N 4.41 2.15 8.74", "N 0.11 2.36 8.74", "Hf 0.00 4.51 8.66", "Hf 2.26 2.26 8.66", "Hf 6.77 6.77 8.66", "Hf 4.51 0.00 8.66", "N 0.00 4.51 6.61", "N 2.26 2.26 6.61", "N 6.77 6.77 6.61", "N 4.51 0.00 6.61", "N 2.26 6.77 6.53", "N 4.51 4.51 6.53", "N 0.00 0.00 6.53", "N 6.77 2.26 6.53", "Hf 4.46 6.71 6.50", "Hf 6.71 4.46 6.50", "Hf 0.06 6.83 6.50", "Hf 8.97 2.20 6.50", "Hf 2.32 4.57 6.50", "Hf 6.83 0.06 6.50", "Hf 2.20 8.97 6.50", "Hf 4.57 2.32 6.50"]}, "run_times": ["r²SCAN+rVV10 relaxation of the starting surface in our DFT code, with other functionals' single points (64 atoms): 7,246 s on 16 vCPUs (Intel Xeon).", "r²SCAN+rVV10 relaxations of a gas in our DFT code, with other functionals' single points, 7 runs (1 to 3 atoms): 29 to 1,340 s each on 8 vCPUs (AMD EPYC, AMD EPYC 9755, Intel Xeon).", "relaxations with the treatment undone, on the learned potential PET-MAD-S (1.6): 24 s on 32 vCPUs (AMD EPYC 9755).", "r²SCAN+rVV10 relaxations of the surfaces that products leave behind, in our DFT code, with other functionals' single points, 2 runs (63 to 66 atoms): 1,274 to 11,430 s each on 32 vCPUs (AMD EPYC, AMD EPYC 9755).", "basin hopping on the learned potentials PET-MAD-XS and PET-MAD-S (1.6), 2 runs (68 atoms): 536 to 587 s each on 16 vCPUs (AMD EPYC).", "random changes to structures, with no calculation: 10 s on 4 vCPUs (Intel Xeon).", "relaxations with a learned potential, and not DFT, 2 runs (68 atoms): 1 to 17 s each on one shared H100.", "r²SCAN+rVV10 relaxations of a coverage's candidates in our DFT code, with other functionals' single points, 2 runs (68 atoms): 2,689 to 4,612 s each on 32 vCPUs (AMD EPYC 9755, Intel Xeon)."]}